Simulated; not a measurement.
{"subject": "Ge with Bi on 0.463% of the Ge sites (2.0×10²⁰ cm⁻³)", "series": ["Dopants on 0.463% of the Ge sites of Ge (2.0×10²⁰ cm⁻³)", "Bi in Ge"], "host": {"name": "Ge", "space_group": "Fd-3m", "conventional_vectors_ang": {"a": [5.676, 0.0, 0.0], "b": [0.0, 5.676, 0.0], "c": [0.0, 0.0, 5.676]}, "about": "Its lattice was relaxed beforehand in our DFT code, with r²SCAN. Its conduction edge is taken at L, whose valleys hold nearly all of its electrons, though at this lattice most of these methods put the valley at Γ a little lower.", "conduction_edge_at": "L", "valence_edge_at": "Γ"}, "cell": {"about": "One neutral dopant in a periodic cell with the undoped lattice, so the dopants form an ordered array, all of them substitutional, with no pairs, clusters or compensating defects. It doesn't show whether so much can be dissolved, or how much of it would be active in a real sample. In particular, one neutral dopant can't form a negative DX centre by taking another's electron.", "formula": "Ge215Bi", "nearest_dopants_apart_ang": 17.0, "vectors_ang": [[17.029, 0.0, 0.0], [0.0, 17.029, 0.0], [0.0, 0.0, 17.029]]}, "structure": {"method": "r²SCAN in VASP 6.6.1 (our patched build), on a k-mesh of 3×3×3, through Γ, with our own optimiser. PBEsol first relaxed 6 starts with no symmetry in a cell of 64 atoms: the dopant on its site, with its neighbours moved out or in, with a bond broken in either of two ways, and shaken. r²SCAN then relaxed the lowest few there, each with the symmetry that it nearly had, and the best once more with no symmetry and a bond stretched. The lowest, and up to three others that might be lower at this concentration, were then relaxed in this cell. A form with less symmetry is taken only if it's lower by about 0.03 eV. In r²SCAN, a dopant whose valence differs from the replaced atom's began with a moment, and unless one is given lost it, or was lower without it. A hybrid's own relaxation, which wasn't run, might trap a carrier that this leaves free.", "site": "Ge site, beside 4 Ge", "point_group": "-43m", "keeps_the_site's_symmetry": true, "dopant's_move_ang": 0.0, "bonds_ang": ["Ge 2.699", "Ge 2.699", "Ge 2.699", "Ge 2.699"], "the_replaced_atom's_bonds_ang": ["Ge 2.458", "Ge 2.458", "Ge 2.458", "Ge 2.458"], "atoms_near_the_dopant_ang": ["Bi 0.000 0.000 0.000", "Ge -1.558 -1.558 -1.558", "Ge -1.558 1.558 1.558", "Ge 1.558 -1.558 1.558", "Ge 1.558 1.558 -1.558", "Ge 0.014 2.883 2.883", "Ge -0.014 2.883 -2.883", "Ge -0.014 -2.883 2.883", "Ge 0.014 -2.883 -2.883", "Ge 2.883 0.014 2.883", "Ge 2.883 -0.014 -2.883", "Ge 2.883 2.883 0.014", "Ge 2.883 -2.883 -0.014", "Ge -2.883 -0.014 2.883", "Ge -2.883 0.014 -2.883", "Ge -2.883 2.883 -0.014", "Ge -2.883 -2.883 0.014"]}, "lattice_strain": {"no_result": "It's left out, as this cell's k-mesh is too coarse. "}, "bands": {"method": "Each method is a self-consistent run in VASP 6.6.1 (our patched build) on the structure above, with a Gaussian smearing of 0.08 eV and no spin–orbit coupling. Our own script unfolds its orbitals by projecting them on the host's Bloch states. A doped cell's band edge is where most of the weight of the host's edge state has gone, so the dopant's own states may lie in the gap beyond it. Where the dopant splits degenerate states, an edge or valley is the mean of those that fold onto one k-point of the cell. Changes are from the same cell with no dopant, and an edge's own shift is against the mean potential at the cores of the host's atoms beyond the dopant's neighbours. A share on an atom is that of the weight within all the atoms' spheres. Carriers count as free where over half of their orbital (or 35%, if that gives a whole number of them) lies on the host's few states nearest the edge, or nearly all on its nearest dozen, and the edge itself holds some. Two filled orbitals that share one such state evenly count as one. The plane waves reach 330 eV, with the PAW files Bi_d_GW and Ge_GW. The undoped host's Fermi surface for that many carriers comes from fine k-meshes of its primitive cell, in the same method, at 0 K, and gives the rigid bands' values. The unfolded band's shift and slope at 2 pairs of k-points then give the values with the dopant, and those with the same carriers in a uniform background in its place. Those points lie away from the array's Bragg planes, on HSE06's surface for the nearest of 0.5, 1, 2 or 3 carriers in the cell. An ordered array also slows an orbital just by mixing in the host's states that it folds nearby, as a random alloy wouldn't. So the slope is divided by that which the same mixture of up to 14 of the nearest would have in the rigid bands. The Fermi level and the edges keep the array's repulsion between those states, except among nearly level ones, whose mean is taken. The optical mass is ne²/ε₀ωp², with ωp unscreened, so a measured plasma edge lies lower by about √ε∞. It has no enhancement by phonons. None of these functionals has the carriers' dynamical screening, which narrows a real doped crystal's gap, and only the hybrid has part of their exchange. The absorption edge is the lowest vertical transition that the carriers don't block, whether or not it's allowed, with no excitons or band tails. The band that holds no carriers is taken to shift as its edge does. The array folds host states near the conduction edge onto each other, and the dopant's self-consistent potential mixes them. The scattering potential is the root-mean-square matrix element between those that first become nearly level, about 0.03 eV from the edge and 1.11 Å⁻¹ apart, times the cell's volume. Where a second band is nearly level at the same wavevector, the mean includes the element with it too, which may be zero by symmetry. In the Born approximation the rate of scattering between them goes as its square. It isn't a mobility, and says nothing of scattering between other states. It's left out where the dopant mixes them strongly with further levels.", "known_error": "The masses missed our check against measured plasma energies: for 10 pairs of host and dopant, HSE06's median error was 32%, and the meta-GGAs' 19 to 34%. In HSE06, Mo in In₂O₃ got no mass, and counts as a miss. P in Ge was within 1%, Sn in In₂O₃ about 10% too light, C in GaAs 45% too heavy, and Nb in SrTiO₃ 65% too light. Two labs' masses for Al in ZnO themselves differ by a factor of 1.8. The rise of the absorption edge, or of the Fermi level over the valence edge, missed our check: for 10 donors in oxides and GaN, HSE06's was always above the measured one, by a median of 0.24 eV, or 82%, and the meta-GGAs' by 0.23 to 0.29 eV. It had the right order in 39 of the 41 pairs of one lab's samples that differ by over 0.05 eV. The gap's narrowing by carriers missed our check: for Si in β-Ga₂O₃ and Zn in GaAs, HSE06 gave only about 12% of that inferred from measurements, and the meta-GGAs about 5%. In our tests on F in ZnO and Al in Si, a cutoff of 620 eV with finer grids moved the meta-GGAs' change of gap, Fermi level and mass by at most 1%. For Al in 54 atoms of Si, a finer k-mesh moved HSE06's by 3%, 1% and under 1%. The array's shape matters. For 147 dopants in two shapes of cell, scaled to one concentration, r²SCAN's change of gap differed by a median of 0.012 eV (28% of it), and for one in ten by over 0.04 eV, or more than its own size. Between two shapes of cell, for 120 donors and acceptors in r²SCAN, the dopant's effect on the Fermi level differed by a median of 0.006 eV (2% of its depth), and for one in ten by over 0.04 eV (9%). Its effect on the mass differed by under 4% of the mass for nine in ten. ", "r²SCAN, a meta-GGA": {"k_mesh": "3×3×3, through Γ", "spin": "It was run without spin.", "outcome": "Each dopant gives 1 free electron to the host's conduction band, or 2.0×10²⁰ cm⁻³.", "undoped_gap_eV": 0.448, "gap_change_eV": -0.016, "conduction_edge": {"shift_eV": -0.03, "weight_kept_percent": 98, "on_the_dopant_percent": 1.1, "split_between": [{"shift_eV": -0.082, "weight_percent": 23}, {"shift_eV": -0.014, "weight_percent": 75}]}, "valence_edge": {"shift_eV": -0.014, "weight_kept_percent": 100, "on_the_dopant_percent": 0.6}, "next_valleys": [{"band": "conduction", "at": "Γ", "from_the_edge_when_undoped_eV": -0.062, "change_eV": 0.006}, {"band": "conduction", "at": "0.81 of the way from Γ to X", "from_the_edge_when_undoped_eV": 0.346, "change_eV": -0.006}], "free_electrons": {"with_the_dopant": {"fermi_level_above_the_conduction_edge_eV": 0.205, "fermi_level_above_the_valence_edge_eV": 0.637, "absorption_edge's_rise_eV": 0.256, "optical_mass_in_electron_masses": 0.137, "unscreened_plasma_energy_eV": 1.43}, "undoped_in_a_uniform_background": {"gap_change_eV": -0.002, "fermi_level_above_the_conduction_edge_eV": 0.211, "absorption_edge's_rise_eV": 0.276, "optical_mass_in_electron_masses": 0.134, "unscreened_plasma_energy_eV": 1.44}, "undoped_with_rigid_bands": {"fermi_level_above_the_conduction_edge_eV": 0.211, "absorption_edge's_rise_eV": 0.278, "optical_mass_in_electron_masses": 0.134, "unscreened_plasma_energy_eV": 1.44, "states_at_the_fermi_level_per_eV_cm3": 1.6e+21}, "rigid_bands'_change_with_spin_orbit_coupling": {"fermi_level's_depth_eV": 0.0, "optical_mass_percent": 0}}, "band_at_the_fermi_surface": {"slope_over_the_undoped_band's": 0.98, "at_each_pair_of_k_points": [0.98, 0.98], "with_only_the_seven_nearest_put_down_to_the_array": 0.97, "with_the_array's_own_slowing": 0.96, "weight_kept_percent": 94, "on_the_dopant_percent": 2.0, "mostly_in_its_shell": "s", "on_the_replaced_atom_when_undoped_percent": 0.5}, "scattering_potential_for_electrons_eV_ang3": 83.0, "notes": ["In this method the undoped conduction band has another state 0.06 eV further into the gap than the edge that is followed, and so a narrower gap than is given."]}, "TASK, a meta-GGA made for band gaps": {"k_mesh": "3×3×3, through Γ", "spin": "It was run without spin.", "outcome": "Each dopant gives 1 free electron to the host's conduction band, or 2.0×10²⁰ cm⁻³.", "undoped_gap_eV": 0.785, "gap_change_eV": -0.023, "conduction_edge": {"shift_eV": -0.037, "weight_kept_percent": 98, "on_the_dopant_percent": 1.3, "split_between": [{"shift_eV": -0.111, "weight_percent": 23}, {"shift_eV": -0.015, "weight_percent": 75}]}, "valence_edge": {"shift_eV": -0.014, "weight_kept_percent": 100, "on_the_dopant_percent": 0.6}, "next_valleys": [{"band": "conduction", "at": "Γ", "from_the_edge_when_undoped_eV": -0.077, "change_eV": 0.005}, {"band": "conduction", "at": "0.81 of the way from Γ to X", "from_the_edge_when_undoped_eV": 0.439, "change_eV": -0.011}], "free_electrons": {"with_the_dopant": {"fermi_level_above_the_conduction_edge_eV": 0.186, "fermi_level_above_the_valence_edge_eV": 0.948, "absorption_edge's_rise_eV": 0.249, "optical_mass_in_electron_masses": 0.145, "unscreened_plasma_energy_eV": 1.39}, "undoped_in_a_uniform_background": {"gap_change_eV": -0.004, "fermi_level_above_the_conduction_edge_eV": 0.2, "absorption_edge's_rise_eV": 0.282, "optical_mass_in_electron_masses": 0.138, "unscreened_plasma_energy_eV": 1.42}, "undoped_with_rigid_bands": {"fermi_level_above_the_conduction_edge_eV": 0.199, "absorption_edge's_rise_eV": 0.286, "optical_mass_in_electron_masses": 0.138, "unscreened_plasma_energy_eV": 1.42, "states_at_the_fermi_level_per_eV_cm3": 1.6e+21}}, "band_at_the_fermi_surface": {"slope_over_the_undoped_band's": 0.95, "at_each_pair_of_k_points": [0.95, 0.95], "with_only_the_seven_nearest_put_down_to_the_array": 0.94, "with_the_array's_own_slowing": 0.93, "weight_kept_percent": 90, "on_the_dopant_percent": 3.0, "mostly_in_its_shell": "s", "on_the_replaced_atom_when_undoped_percent": 0.5}, "scattering_potential_for_electrons_eV_ang3": 120.0, "notes": ["In this method the undoped conduction band has another state 0.08 eV further into the gap than the edge that is followed, and so a narrower gap than is given."]}, "LAK, a meta-GGA made for gaps and bonding": {"k_mesh": "3×3×3, through Γ", "spin": "It was run without spin.", "outcome": "Each dopant gives 1 free electron to the host's conduction band, or 2.0×10²⁰ cm⁻³.", "undoped_gap_eV": 0.754, "gap_change_eV": -0.023, "conduction_edge": {"shift_eV": -0.035, "weight_kept_percent": 97, "on_the_dopant_percent": 1.4, "split_between": [{"shift_eV": -0.105, "weight_percent": 23}, {"shift_eV": -0.014, "weight_percent": 75}]}, "valence_edge": {"shift_eV": -0.012, "weight_kept_percent": 100, "on_the_dopant_percent": 0.6}, "next_valleys": [{"band": "conduction", "at": "Γ", "from_the_edge_when_undoped_eV": 0.032, "change_eV": -0.016}, {"band": "conduction", "at": "0.81 of the way from Γ to X", "from_the_edge_when_undoped_eV": 0.301, "change_eV": -0.005}], "free_electrons": {"with_the_dopant": {"fermi_level_above_the_conduction_edge_eV": 0.179, "fermi_level_above_the_valence_edge_eV": 0.911, "absorption_edge's_rise_eV": 0.128, "optical_mass_in_electron_masses": 0.159, "unscreened_plasma_energy_eV": 1.32}, "undoped_in_a_uniform_background": {"gap_change_eV": -0.003, "fermi_level_above_the_conduction_edge_eV": 0.194, "absorption_edge's_rise_eV": 0.163, "optical_mass_in_electron_masses": 0.15, "unscreened_plasma_energy_eV": 1.36}, "undoped_with_rigid_bands": {"fermi_level_above_the_conduction_edge_eV": 0.194, "absorption_edge's_rise_eV": 0.166, "optical_mass_in_electron_masses": 0.15, "unscreened_plasma_energy_eV": 1.36, "states_at_the_fermi_level_per_eV_cm3": 1.6e+21}}, "band_at_the_fermi_surface": {"slope_over_the_undoped_band's": 0.94, "at_each_pair_of_k_points": [0.94, 0.94], "with_only_the_seven_nearest_put_down_to_the_array": 0.93, "with_the_array's_own_slowing": 0.91, "weight_kept_percent": 87, "on_the_dopant_percent": 3.5, "mostly_in_its_shell": "s", "on_the_replaced_atom_when_undoped_percent": 0.5}, "scattering_potential_for_electrons_eV_ang3": 110.0}, "no_result": {"HSE06": "It wasn't run in this cell."}, "agreement": "The methods agree on the number of free carriers. At the undoped lattice the gap narrows in r²SCAN, TASK and LAK. Against the rigid bands', the optical mass changes by no more than 8% in r²SCAN, TASK and LAK."}, "run_times": ["PBEsol relaxation of a doped cell in VASP, 6 runs (64 atoms): 152 to 335 s each on 8 vCPUs (AMD EPYC, Intel Xeon).", "r²SCAN relaxation of a doped cell in VASP (64 atoms): 499 s on 16 vCPUs (AMD EPYC).", "r²SCAN relaxation of a doped cell in VASP, 2 runs (64 to 216 atoms): 1,067 to 1,562 s each on 32 vCPUs (Intel Xeon).", "r²SCAN bands of the doped cell in VASP (216 atoms): 1,804 s on 32 vCPUs (AMD EPYC).", "r²SCAN bands of the undoped cell in VASP (216 atoms): 1,289 s on 32 vCPUs (AMD EPYC).", "r²SCAN bands of the undoped cell with carriers in a uniform background in VASP (216 atoms): 2,366 s on 32 vCPUs (AMD EPYC).", "TASK bands of the doped cell in VASP (216 atoms): 2,285 s on 32 vCPUs (AMD EPYC).", "TASK bands of the undoped cell in VASP (216 atoms): 1,925 s on 32 vCPUs (AMD EPYC).", "TASK bands of the undoped cell with carriers in a uniform background in VASP (216 atoms): 2,578 s on 32 vCPUs (AMD EPYC).", "LAK bands of the doped cell in VASP (216 atoms): 1,858 s on 32 vCPUs (AMD EPYC).", "LAK bands of the undoped cell in VASP (216 atoms): 1,874 s on 32 vCPUs (Intel Xeon).", "LAK bands of the undoped cell with carriers in a uniform background in VASP (216 atoms): 1,687 s on 32 vCPUs (Intel Xeon).", "r²SCAN stress of the doped cell in VASP (216 atoms): 3,721 s on 32 vCPUs (AMD EPYC).", "r²SCAN stress of the undoped cell in VASP (216 atoms): 2,072 s on 32 vCPUs (AMD EPYC)."]}